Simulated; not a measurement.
{"formula": "Cs4PbBr6", "space_group": "R-3c", "property": "the optical frequencies, with the atoms that move in each", "method": {"name": "lattice dynamics at Γ, starting from the crystal as relaxed in PBE0", "program": "our DFT code", "run_in": "PBE0", "as_run": ["Our DFT code calculated the vibrations at Γ by perturbation theory in PBE0, for the relaxed crystal. The force constants come from a coarser k-mesh than usual, and are corrected by the change that r²SCAN shows between the two."], "in_general": "The harmonic frequencies at the zone centre of the primitive cell are calculated in the ground state's own method and magnetic order, for a metal or an insulator. They leave out the longitudinal shift, anharmonicity and the rest of the zone, so they can't show that a crystal is stable. Against 15 or more crystals' measurements, r²SCAN's and HSE06's highest frequency was typically 2 or 3% off, more if soft. Our DFT code gives the force constants, or VASP the forces on displaced atoms, from which our own scripts take them. The scripts impose the crystal's symmetry and the acoustic sum rule, and find the modes."}, "notes": ["Our DFT code calculated the vibrations at Γ by perturbation theory in PBE0, for the relaxed crystal. The force constants come from a coarser k-mesh than usual, and are corrected by the change that r²SCAN shows between the two."], "structure": {"cell": {"a": 13.965, "c": 17.472}, "sites": [["Cs", "6a", 0, 0, 0.25], ["Cs", "18e", 0.3754, 0, 0.25], ["Pb", "6b", 0, 0, 0], ["Br", "36f", 0.0286, 0.1904, 0.3989]], "relaxed_in": "PBE0", "starting_structure": "a measured one from the Crystallography Open Database"}, "values": {"lowest_optical_vibration_at_Γ_in_cm⁻¹": 20, "highest_vibration_at_Γ_without_the_longitudinal_shift_in_cm⁻¹": 120}, "notes_on_the_results": {"notes": ["Optical vibrations at Γ in cm⁻¹, each with the element that has the largest share of its kinetic energy: 20 (×2, 66% Cs), 31 (×2, 43% Br), 31 (85% Cs), 34 (53% Cs), 35 (×2, 83% Cs), 36 (39% Pb), 36 (67% Cs), 38 (×2, 60% Cs), 38 (×2, 98% Cs), 41 (63% Cs), 41 (54% Br), 42 (×2, 71% Cs), 45 (56% Cs), 45 (×2, 85% Cs), 46 (52% Cs), 47 (85% Br), 47 (72% Br), 49 (×2, 50% Br), 51 (×2, 77% Cs), 52 (×2, 84% Br), 53 (60% Cs), 54 (80% Br), 56 (×2, 73% Br), 59 (×2, 83% Br), 60 (×2, 70% Br), 63 (80% Cs), 66 (×2, 84% Br), 69 (×2, 95% Br), 73 (×2, 73% Br), 74 (×2, 81% Br), 78 (56% Br), 80 (100% Br), 80 (100% Br), 85 (×2, 52% Pb), 86 (55% Cs), 91 (39% Cs), 94 (53% Pb), 98 (×2, 100% Br), 100 (×2, 54% Br), 104 (×2, 97% Br), 119 (99% Br), 120 (100% Br). In a polar crystal these are the transverse frequencies.", "Each element's frequency in cm⁻¹, if one of its atoms moved in every primitive cell, all in step, with the other atoms held, as a root mean square over sites and directions: Cs 48, Pb 70 and Br 71. The root mean square of all the frequencies at Γ, with the three acoustic ones as zero, is 64 cm⁻¹."]}, "run_times": {"this_calculation": ["Our DFT code, PBE0 DFPT Γ-point phonons with their ground state (22 atoms, 4 k-points): 11 min on 32 vCPUs (AMD EPYC).", "Our DFT code, r²SCAN DFPT Γ-point phonons with their ground state, 2 runs (22 atoms): 28 s (4 k-points) and 3.2 min (3×3×3 k-mesh) on 16 vCPUs (AMD EPYC).", "Together these used 6.6 vCPU-hours."]}}